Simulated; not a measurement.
{"formula": "LuPt3", "space_group": "Pm-3m", "property": "orbital make-up of the electronic states", "method": {"name": "r²SCAN, with Löwdin's projections of the states", "program": "our DFT code", "known_error": "In our tests on 61 crystals, our DFT code and VASP agreed within 0.05 eV on a centre and 1 point on a share nine times in ten, but another choice of orbitals often changes a share by 10 to 60% of itself, and typically moves a centre by 0.1 eV, or by 0.3 for an early metal's d and 0.7 for a metal's p."}, "notes": ["Our DFT code projects the states on free atoms' orbitals, made orthogonal by Löwdin's method, and our own script averages over energy, so counts and shares are approximate.", "A shell's centre is the mean energy of the middle 80% of its filled states, over all its element's atoms, and its marks are the means around their 10% and 90% points. Its count includes its share of the bonds, so a formally empty shell has one too.", "Energies are from the Fermi level, and states are counted down to −12 eV, or −17 for Lu 5d. A shell may have gaps between its marks, so its centre is a mean and needn't be a level. Weight in a distant band can pull a mark far out, and the centre too.", "Densities of states are of both spins, and are converged to about 5%, except beside narrow peaks and in dips. Those at the Fermi level are averaged over about 0.1 eV, so beside a steep edge they take in its tail.", "The rest of the states lies in shells that aren't named, such as most elements' outer s, or in no orbital, as between the atoms. Most metals' empty p shells aren't projected on, so their neighbours' counts and shares take in part of that weight.", "The d shell of Lu is wide enough to take in part of the neighbours' states, so its weight in the filled states and at the Fermi level can be too high.", "r²SCAN puts Lu's filled 4f levels too high, so their centre is too shallow.", "These states are calculated without spin–orbit coupling, which would split Lu 4f and Pt 5d."], "values": {"filled_shells": {"Lu 5d": {"electrons_per_atom": 2.3, "centre_eV": -3.48, "lower_mark_eV": -5.8, "upper_mark_eV": -0.7}, "Lu 4f": {"electrons_per_atom": 14.0, "centre_eV": -3.87, "lower_mark_eV": -4.1, "upper_mark_eV": -3.6}, "Pt 5d": {"electrons_per_atom": 8.9, "centre_eV": -3.13, "lower_mark_eV": -5.3, "upper_mark_eV": -1.0}}, "states_at_the_fermi_level_per_eV_per_atom": 0.74, "mean_states_per_eV_per_atom_in_ranges_from_the_fermi_level": {"−1.5 to 0 eV": 0.85, "−0.3 to 0 eV": 0.87, "0 to 0.3 eV": 0.52, "0 to 1.5 eV": 0.16}, "shares_at_the_fermi_level_percent": {"Pt 5d": 80, "Lu 5d": 8, "the rest": 12}, "states_at_the_fermi_level_per_eV_per_atom_of_its_element": {"Lu 5d": 0.23, "Lu 4f": 0.003, "Pt 5d": 0.79}}, "structure": {"cell": {"a": 4.052}, "sites": [["Lu", "1a", 0, 0, 0], ["Pt", "3c", 0, 0.5, 0.5]], "relaxed_in": "r²SCAN", "starting_structure": "a measured one from the Crystallography Open Database"}, "ground_state": {"method": "r²SCAN", "program": "our DFT code", "energy_above_hull_meV_per_atom": 0, "magnetic_order": "none"}, "notes_on_the_results": {"notes": ["Within 1.5 eV of the Fermi level the density of states, per eV and atom and averaged over about 0.1 eV, is highest (1.10) at the lower end of that range. Within 1.5 eV of the Fermi level it is lowest (0.027) at +1.10 eV."]}, "run_times": {"this_property": ["Our DFT code, r²SCAN single point with density of states (4 atoms, 9×9×9 k-mesh, 16×16×16 k-mesh for the density of states): 12 s on 4 vCPUs (AMD EPYC)."]}}